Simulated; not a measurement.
{"property": "XPS core-level shifts at a defect", "host": "tetragonal SrTiO₃", "formula": "SrTiO3", "space_group": "I4/mcm", "defect": "Al on a site of Ti next to F on a site of O", "symbol": "Al_Ti–F_O(0)", "charge": 0, "series": ["Core-level shifts of F in tetragonal SrTiO₃", "Core-level shifts of Al in tetragonal SrTiO₃", "Core-level shifts of the host's atoms around a guest on a site of Ti next to F on a site of O in tetragonal SrTiO₃"], "method": "Every value is calculated by DFT, and not measured, in the plane-wave PAW program VASP 6.6.1. The cell has 130 sites, on a lattice from r²SCAN in our DFT code, with one mean-value k-point, a cutoff of 410 eV and the PAW files Al_GW, F, O, Sr_sv and Ti_sv. The start is the lowest state of this charge in an earlier search of many sites, shapes and spins, in r²SCAN and HSE06. Its relaxation is in the meta-GGA r²SCAN, as a closed shell. That state's bonds, charges and core levels are used to choose at most three atoms, within 5.5 Å of the defect. On that structure, r²SCAN, the screened hybrid HSE06 and the GGA PBEsol give each one's binding energy as the difference of two total energies (ΔSCF), without and with a whole core hole. Its electron leaves the cell, the valence electrons relax, and the atoms and the other core electrons are held. The hole has no spin, and there is no spin–orbit coupling. Such an energy holds a constant of the PAW file, so only its shift is given, from a reference in the same supercell. Our own code aligns each cell with the perfect one by its far atoms' core levels, and takes out the potential of a charged defect's images, as Kumagai and Oba's point charges (Phys. Rev. B 89, 195205) in the crystal's calculated static permittivity. Bader charges are from critic2, with the smooth valence density summed in the whole density's basins, so they can differ from all-electron ones. The warm-ups start from neutral atoms' density, which in a charged cell draws a harmless warning from VASP's mixer (BRMIX).", "definitions": "A positive shift is to a higher binding energy. It's that between two peaks of one sample, with one Fermi level, in the limit of few defects. A defect that moves the Fermi level also moves all the peaks together, which isn't counted. A charged defect's own potential is counted, with no screening by free carriers or by a nearby defect of the other sign. The initial-state part is from the Kohn–Sham core level in the ground state, and the screening part is the rest, which is negative where the electrons screen the hole better than at the reference. The final state is the one that an SCF with a closed shell reached, and there are no satellites, widths or intensities. Few atoms lie beside a dilute defect, so a shift doesn't show that its peak could be seen. A small v is a vacancy.", "lab_check": "This method missed its lab check, whose mark was a mean miss of 25%. On 36 shifts of a host's atom with one or two known bonds changed, r²SCAN's mean miss was 0.63 eV, or 56% of the measured shifts' mean size (59% in HSE06 and 52% in PBEsol). Of the 34 that were measured at 0.3 eV or more, it gave 33 the right sign and 1 almost no shift, but it gave the smaller shift of Si–H in silicon the wrong sign. All are lines of O, C, Si, Ge or As, so no metal's line was checked, and none was measured at a lone defect in a bulk crystal. They are of the same bond at a surface, at an interface or in a film, where its strain, screening and charge differ. Our shift was too large in 13 of the 14 where our defect was charged (mostly O–H), and too small in 15 of the 22 where it was neutral. On 6 shifts between two forms of a guest, mostly in heavily doped or implanted samples, r²SCAN's mean miss was 2.55 eV (89%), with every sign right. Most of that miss is from two shifts in SiO₂ between forms of opposite charge, which it made about 2.5 times too large.", "known_error": "In our tests in r²SCAN, a cell about twice as large moved 35 shifts at 16 charged defects by a mean 0.02 eV (1.5% of their mean size) and at most 0.08, and 12 shifts at 6 neutral ones by a mean 0.04 eV (6%) and at most 0.15, at a deep defect in silicon. A cutoff of 600 eV with harder PAW files for the light elements moved 20 shifts by a mean 0.01 eV (0.7%). Like atoms' core levels in the perfect cells differ by up to 0.04 eV, and mostly by under 0.01, so a shift of under 0.1 eV means little. Searching 61 defects again, with three times the random moves, found a lower state at 7 of their 183 stable charges (4%).", "notes": ["A list of an atom's neighbours stops at twelve or fourteen, and may skip mere contacts, so more atoms can lie within its range of lengths.", "In our tests on a few gas molecules, the frozen core of this PAW file for Al put two Al 2p shifts a mean 0.15 eV (12%) off all-electron ΔSCF's in PySCF."], "lines": [{"line": "F 1s", "atom": "F1", "which": "the defect's own F", "neighbours_in_r²SCAN": "1 Al at 1.95 Å, 1 Ti at 2.21 Å and 4 Sr at 2.71 to 2.84 Å", "Bader_charge_in_r²SCAN_e": -0.89, "against": "the line of F_O(+1) in the same crystal", "shift_eV": {"r²SCAN": 0.14, "HSE06": 0.06, "PBEsol": 0.17}, "agreement_between_methods": "The three methods don't settle the sign, as at least one is within 0.1 eV of zero. They span 0.11 eV, or 89% of their mean size.", "parts_in_r²SCAN_eV": {"initial_state": -0.02, "screening": 0.16}, "alignment_and_images_included_in_r²SCAN_eV": -0.05, "reference_sites_in_r²SCAN": [{"neighbours": "2 Ti at 2.11 Å, 4 Sr at 2.67 to 2.92 Å and 6 O at 2.70 to 2.73 Å", "Bader_charge_e": -0.84}]}, {"line": "Al 2p", "atom": "Al2", "which": "the defect's own Al", "neighbours_in_r²SCAN": "5 O at 1.85 to 1.91 Å and 1 F at 1.95 Å", "Bader_charge_in_r²SCAN_e": 2.52, "against": "the line of Al_Ti(-1) in the same crystal", "shift_eV": {"r²SCAN": 0.22, "HSE06": 0.23, "PBEsol": 0.2}, "agreement_between_methods": "The three methods agree on the sign. They span 0.03 eV, or 14% of their mean size.", "parts_in_r²SCAN_eV": {"initial_state": 0.16, "screening": 0.06}, "alignment_and_images_included_in_r²SCAN_eV": 0.02, "reference_sites_in_r²SCAN": [{"neighbours": "6 O at 1.92 to 1.94 Å", "Bader_charge_e": 2.52}]}, {"line": "O 1s", "atom": "O5", "which": "the O whose bonds the defect changes most, or one of several such, which is on or near a site of its own, 1.9 Å from the nearest part of the defect", "neighbours_in_r²SCAN": "1 Al at 1.91 Å, 1 Ti at 1.92 Å and 4 Sr at 2.72 to 2.82 Å", "Bader_charge_in_r²SCAN_e": -1.42, "against": "the line of O on the same kind of site in the perfect crystal", "shift_eV": {"r²SCAN": 0.06, "HSE06": 0.02, "PBEsol": 0.07}, "shift_from_the_mean_line_of_all_its_sites_eV": {"r²SCAN": 0.05, "HSE06": 0.02, "PBEsol": 0.07}, "agreement_between_methods": "The three methods agree that it's within 0.1 eV of zero. They span 0.05 eV.", "parts_in_r²SCAN_eV": {"initial_state": -0.19, "screening": 0.25}, "alignment_and_images_included_in_r²SCAN_eV": -0.03, "reference_sites_in_r²SCAN": [{"is_this_atom's": true, "share": 0.67, "neighbours": "2 Ti at 1.96 Å and 4 Sr at 2.67 to 2.85 Å", "Bader_charge_e": -1.31, "shift_from_the_mean_eV": 0.0}, {"share": 0.33, "neighbours": "2 Ti at 1.96 Å and 4 Sr at 2.76 Å", "Bader_charge_e": -1.31, "shift_from_the_mean_eV": 0.01}]}], "structure_in_r²SCAN": {"shape": "One F lies on a 6-fold site of O, with 1 Al at 1.95 Å, 1 Ti at 2.21 Å, 8 O at 2.64 to 2.78 Å and 2 Sr at 2.71 to 2.72 Å. One Al lies on a 6-fold site of Ti, with 5 O at 1.85 to 1.91 Å and 1 F at 1.95 Å. Those two atoms are 1.95 Å apart. The site of O that holds F is of kind 2 of 2, which has 2 Ti at 1.96 Å and 4 Sr at 2.76 Å in the perfect crystal.", "largest_force_eV_per_Å": 0.02, "triplet_above_the_closed_shell_at_this_structure_and_k_point_eV": 2.61, "nearest_and_most_shifted_atoms": {"columns": "atom, x, y and z (Å from the defect's middle), Bader charge (e), and initial-state shift (eV; Al 2p, F 1s, O 1s, Sr 3d and Ti 2p) from its own site in the perfect crystal, or for one of the defect's own atoms from its reference", "rows": ["F1 0.033 -0.030 0.974 -0.89 -0.02", "Al2 -0.032 0.030 -0.974 +2.52 +0.16", "O3 -0.075 0.084 -2.825 -1.43 -0.13", "O4 -1.374 -1.321 -0.860 -1.42 -0.19", "O5 -1.370 1.378 -0.785 -1.42 -0.19", "O6 1.325 1.372 -0.858 -1.42 -0.16", "O7 1.322 -1.323 -0.929 -1.41 -0.16", "Ti8 -0.030 0.045 3.183 +2.26 -0.20", "Sr9 -0.040 -2.740 1.107 +1.63 +0.07", "Sr10 2.748 0.034 1.110 +1.63 +0.07", "O11 -1.381 -1.337 2.964 -1.31 +0.00", "O12 1.340 1.386 2.967 -1.31 -0.03", "O13 -1.386 1.389 2.892 -1.31 +0.01", "O14 1.342 -1.334 3.047 -1.31 +0.04", "Sr15 -0.024 2.795 1.110 +1.63 +0.01", "Sr16 -2.804 0.028 1.103 +1.63 +0.01", "O17 -0.082 0.092 4.989 -1.27 +0.42", "O18 2.786 -2.774 -2.824 -1.29 +0.13"]}, "references": {"Al_Ti(-1)": "One Al lies on a 6-fold site of Ti, with 6 O at 1.92 to 1.94 Å.", "F_O(+1)": "One F lies on a 6-fold site of O, with 2 Ti at 2.11 Å, 2 Sr at 2.67 to 2.69 Å and 6 O at 2.70 to 2.73 Å. The site of O that holds F is of kind 1 of 2, which has 2 Ti at 1.96 Å and 4 Sr at 2.67 to 2.85 Å in the perfect crystal."}, "primitive_cell_Å": ["-5.5178 0.0000 0.0000", "0.0000 -5.5178 0.0000", "2.7589 2.7589 3.9129"], "supercell_matrix": [[-2, 1, 0], [-1, -1, 1], [2, 1, 3]], "nearest_image_Å": 12.3}, "run_times": ["r²SCAN relaxation in VASP, with core levels and a triplet's single point, 3 runs (130 atoms): 1,159 to 1,420 s each on 16 vCPUs (AMD EPYC).", "r²SCAN relaxation of the perfect cell in VASP, with core levels and Bader charges (130 atoms): 259 s on 16 vCPUs (AMD EPYC).", "r²SCAN single point in VASP, and its Bader charges in critic2, 4 runs (130 atoms): 240 to 336 s each on 16 vCPUs (AMD EPYC, Intel Xeon).", "r²SCAN single points without a core hole and with each, in VASP, from a semilocal warm-up, 4 runs (130 atoms): 391 to 885 s each on 16 vCPUs (AMD EPYC).", "HSE06 single point without a core hole, in VASP, from a semilocal warm-up, 4 runs (130 atoms): 862 to 1,361 s each on 16 vCPUs (AMD EPYC).", "HSE06 single point with a core hole, in VASP, from a semilocal warm-up, 7 runs (130 atoms): 908 to 1,755 s each on 16 vCPUs (AMD EPYC).", "PBEsol single points without a core hole and with each, in VASP, from a semilocal warm-up, 4 runs (130 atoms): 151 to 382 s each on 16 vCPUs (AMD EPYC).", "PBEsol single point without a core hole, in VASP, from a semilocal warm-up (130 atoms): 203 s on 16 vCPUs (AMD EPYC)."]}